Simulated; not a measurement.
{"formula": "Ca2Rh4Sn3Sb", "space_group": "P-4m2", "property": "relaxed structure and formation energy", "method": {"name": "r²SCAN", "program": "dft", "known_error": "On alloys and other crystals with few anions or none in our tests, it missed measured formation enthalpies by 0.05 eV per atom and volumes by 1.5% on average. Its competing phases and elements may have used any of our builds. Put on one zero, their energies agreed within 0.13 meV per atom in nine of ten, but about one magnetic run in fifty ended in another state."}, "notes": ["A learned potential took the relaxation's first steps, and DFT finished it. No distortion of lower symmetry was looked for, except any that an order of spins or orbitals brings, so the crystal may be unstable against one.", "The values with spin–orbit coupling rest on a further run, with no atom moved. All the others leave it out.", "The hull is built from a list of measured and predicted phases of these elements, in the same method. Most of those were relaxed by a learned potential and then loosely by DFT, which in a few left the potential's cell as it was.", "In our tests the cohesive energies of 22 transition metals missed by 0.4 eV per atom on average, and a compound carries its elements' errors in proportion.", "The states at the Fermi level are averaged over about 0.1 eV.", "A label such as Rh1 counts that element's sites, in the structure's order.", "Our list of phases has no other structure of this formula, so none was compared.", "r²SCAN puts grey tin, the reference for Sn, about 0.1 eV per atom too far below white tin, the metal (against the real difference in Mehl et al., arXiv:2010.07168). So a metal's formation energy can be about 0.1 eV too high for each Sn atom, as our fit to measured intermetallics also finds, with a wide scatter. That changes its energy above the hull only where elemental Sn is a competing phase."], "values": {"formation_energy_eV_per_atom": -0.667, "energy_above_hull_meV_per_atom": 33, "cohesive_energy_eV_per_atom": 4.49, "band_gap_eV": 0.0, "states_at_fermi_level_per_eV_per_atom": 0.46, "unenhanced_sommerfeld_coefficient_mJ_per_K2_per_mol_of_atoms": 1.09, "density_g_per_cm3": 7.54, "volume_Å3_per_atom": 21.34, "magnetic_order": "none", "formation_energy_with_spin_orbit_eV_per_atom": -0.664, "band_gap_with_spin_orbit_eV": 0.0, "states_at_fermi_level_with_spin_orbit_per_eV_per_atom": 0.46, "dimensions_of_bonding": 3, "is_polar": false, "nearest_neighbours_Å": {"Rh–Sn": 2.6, "Rh–Sb": 2.62, "Ca–Sn": 3.4}, "neighbours": {"Ca": "6 Sn (4 at 3.40 and 2 at 3.54 Å), 8 Rh (4 at 3.42 and 4 at 3.45 Å) and 2 Sb at 3.54 Å [1 more Sn at 3.94 Å]", "Rh1 and Rh2": "4 Sn at 2.62 Å, 4 Rh at 3.17 Å and 4 Ca at 3.42 Å", "Rh3": "3 Sn (1 at 2.60 and 2 at 2.62 Å), 2 Sb at 2.62 Å and 4 Ca at 3.45 Å", "Sn1": "4 Rh at 2.62 Å, 4 Sb at 3.17 Å and 4 Ca at 3.54 Å [distorted cuboctahedron]", "Sn2": "5 Rh (1 at 2.60 and 4 at 2.62 Å) and 4 Ca at 3.40 Å [1 more Ca at 3.94 Å]", "Sb": "4 Rh at 2.62 Å, 4 Sn at 3.17 Å and 4 Ca at 3.54 Å [distorted cuboctahedron]"}, "lowest_mixture_of_other_formulas": [{"formula": "CaRh2Sn2", "space_group": "P4/nmm", "share_of_atoms": 0.625, "formation_energy_eV_per_atom": -0.658, "structure_is_from": "Alexandria"}, {"formula": "Ca4Rh7Sb6", "space_group": "Im-3m", "share_of_atoms": 0.283, "formation_energy_eV_per_atom": -0.829, "structure_is_from": "Alexandria"}, {"formula": "CaRh4Sn6", "space_group": "I-42m", "share_of_atoms": 0.092, "formation_energy_eV_per_atom": -0.597, "structure_is_from": "OQMD"}], "energy_above_that_mixture_meV_per_atom": 33}, "structure": {"cell": {"a": 4.479, "c": 10.642}, "sites": [["Ca", "2g", 0, 0.5, 0.2426], ["Rh", "1a", 0, 0, 0], ["Rh", "1b", 0.5, 0.5, 0], ["Rh", "2g", 0, 0.5, 0.6286], ["Sn", "1c", 0.5, 0.5, 0.5], ["Sn", "2g", 0, 0.5, 0.8725], ["Sb", "1d", 0, 0, 0.5]], "relaxed_in": "r²SCAN", "before_relaxation": {"source": "a calculated one from the Alexandria database", "space_group": "P-4m2", "cell": {"a": 4.523, "c": 10.667}, "sites": [["Ca", "2g", 0, 0.5, 0.2434], ["Rh", "1a", 0, 0, 0], ["Rh", "1b", 0.5, 0.5, 0], ["Rh", "2g", 0, 0.5, 0.6281], ["Sn", "1c", 0.5, 0.5, 0.5], ["Sn", "2g", 0, 0.5, 0.8722], ["Sb", "1d", 0, 0, 0.5]]}}, "notes_on_the_results": {"notes": ["The formation energy is relative to fcc Ca, fcc Rh, grey Sn and rhombohedral Sb.", "No lower state came from starting with parallel or opposed spins."]}, "run_times": {"relaxation_and_ground_state": ["The learned potential PET-MAD, first guess at the structure, which DFT may not use (10 atoms): 17 s on 4 vCPUs (AMD EPYC).", "r²SCAN single point, 9 runs: from 13 s (10 atoms, 144 k-points, light settings) to 50 s (20 atoms, 72 k-points, spin-polarised, light settings) on 4 vCPUs (AMD EPYC), summing to 4.3 min.", "r²SCAN single point, 2 runs (20 atoms, 72 k-points, spin-polarised, light settings): 22 to 33 s each on 16 vCPUs (AMD EPYC).", "r²SCAN relaxation (10 atoms, 192 k-points, 6 steps): 13 s on 16 vCPUs (AMD EPYC).", "r²SCAN single point with band energies (10 atoms, 216 k-points, bands at 121 k-points): 19 s on 16 vCPUs (AMD EPYC).", "r²SCAN single point with density of states (10 atoms, 147 k-points, 1,176-point k-mesh for the density of states): 14 s on 16 vCPUs (AMD EPYC).", "r²SCAN+SOC single point with density of states (10 atoms, 147 k-points, 1,176-point k-mesh for the density of states): 50 s on 16 vCPUs (AMD EPYC).", "Together these used 59 vCPU-minutes."]}}